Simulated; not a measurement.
{"formula": "BeCN2", "space_group": "Cm", "property": "piezoelectric response", "method": {"name": "r²SCAN+rVV10, from the Berry phases and stresses of strained cells, the Born charges and the vibrations at Γ, at 0 K, with the response to a field in r²SCAN", "program": "dft", "known_error": "In our tests of r²SCAN on three crystals like wurtzite, d₃₃ was 2 to 20% from the measured one, and a soft crystal's coefficients, or those whose electrons' and atoms' parts largely cancel, can be much further off."}, "notes": ["The coefficients are the independent ones of one domain, in Voigt's notation, with x along a and y in the plane of a and b. e is for a held strain, and d for a free crystal. Both change sign in the inverted crystal.", "The remaining notes are on the crystal's structure and ground state.", "The gap in r²SCAN+rVV10 is typically 20 to 30% too narrow, by our tests."], "caution": "Some of these results are doubtful; see the notes after them.", "structure": {"cell": {"a": 6.622, "b": 2.461, "c": 4.56, "beta": 107.24}, "sites": [["Be", "2a", 0, 0, 0], ["C", "2a", 0.4977, 0, 0.4811], ["N", "2a", 0.0003, 0, 0.6427], ["N", "2a", 0.494, 0, 0.1969]], "relaxed_in": "r²SCAN+rVV10", "starting_structure": "a calculated one from the Alexandria database"}, "values": {"largest_longitudinal_e_C_per_m2": 0.28, "largest_longitudinal_d_pC_per_N": 6.8, "largest_shear_d_pC_per_N": 7.0, "size_of_hydrostatic_d_pC_per_N": 6.2, "largest_longitudinal_g_mV_m_per_N": 178, "largest_thickness_coupling_k2_percent": 3.8, "largest_shear_thickness_coupling_k2_percent": 2.7, "largest_clamped_film_e31f_C_per_m2": 0.45, "largest_harvesting_figure_GPa": 3.8, "e_C_per_m2": {"e11": -0.22, "e12": 0.05, "e13": 0.01, "e15": -0.03, "e24": -0.15, "e26": 0.07, "e31": -0.04, "e32": -0.44, "e33": 0.07, "e35": -0.02}, "d_pC_per_N": {"d11": -6.8, "d12": 0.1, "d13": 0.7, "d15": 0.1, "d24": 0.5, "d26": 3.8, "d31": -1.4, "d32": -0.6, "d33": 0.5, "d35": 0.4}, "elastic_constants_GPa": {"C11": 38.7, "C12": 12.8, "C13": 62.4, "C22": 778, "C23": 130, "C33": 635, "C44": 205, "C55": 67.4, "C66": 26.2, "C15": -14.0, "C25": -45.1, "C35": -183, "C46": -67.1}}, "ground_state": {"method": "r²SCAN+rVV10", "program": "dft", "energy_above_hull_meV_per_atom": 117, "magnetic_order": "none"}, "notes_on_the_results": {"notes": ["The longitudinal e is largest in size along (x, y, z) = (−0.14, 0.83, 0.54), at −0.28 C/m². Of that, −0.92 comes from the electrons with the atoms held, and +0.64 from the atoms' shifts, to which the vibration at 1238 cm⁻¹ (56% Be and 42% N, by kinetic energy) gives +0.38.", "A plate's most nearly longitudinal thickness vibration has a coupling k² of up to 3.8%, with the plate's normal along (x, y, z) = (0.99, 0.00, 0.15). Along it, the static permittivity with the cell held is 4.1, and the stiffness against stretching is 35 GPa. A shear thickness vibration's k² is up to 2.7%, with the normal along (x, y, z) = (0.88, 0.05, 0.47). Its motion is along (x, y, z) = (0.96, −0.08, −0.28), with an e of 0.19 C/m² in size and a stiffness at zero field of 32.9 GPa. The static permittivity along that normal is 4.3.", "In a film that its substrate holds in the plane, the transverse coefficient e₃₁,f, which is the charge on its faces for a stretch in the plane, is up to 0.45 C/m² in size, with the film's normal along (x, y, z) = (−0.04, 0.00, 1.00). With that normal, e₃₁,f is −0.45 C/m² for a stretch along (x, y, z) = (0.00, 1.00, 0.00), against −0.04 for one across that. Of the −0.45, −1.06 comes from the electrons with the atoms held, and +0.61 from the atoms' shifts. The harvesting figure e₃₁,f²/ε is up to 3.8 GPa, with the normal along (x, y, z) = (0.12, 0.00, 0.99), where the film's relative permittivity is 6.1.", "In size, the largest longitudinal d is 6.8 pC/N, along (x, y, z) = (1.00, 0.00, 0.06). The largest voltage coefficient g of a plate with electrodes on its faces, which is d over the free crystal's permittivity, both along its normal, is 178 mV m/N, along (x, y, z) = (1.00, 0.00, 0.08). The largest shear coefficient of any cut is 7.0 pC/N in size, with the field along (x, y, z) = (0.79, 0.00, 0.61), and the shear in a plane that contains the field. The hydrostatic coefficient, which is the polarisation that an equal pressure on all sides gives, is 6.2 pC/N in size.", "The electrons' and the atoms' parts largely cancel, so e and the figures that follow from it are rough.", "The remaining notes are on the crystal's structure and ground state.", "The crystal lies 117 meV per atom above another structure of this formula, one from our own calculations in space group Cmc2_1."]}, "run_times": {"this_property": ["r²SCAN+rVV10 finite-difference Γ-point phonons with their ground state (4 atoms, 240 k-points): 7 s on 16 vCPUs (AMD EPYC).", "r²SCAN DFPT permittivity and Born charges with their ground state (4 atoms, 240 k-points, further k-points of its own for the field's response): 14 s on 4 vCPUs (Intel Xeon).", "r²SCAN+rVV10 single point with Berry-phase polarisation, 9 runs (4 atoms, 600 k-points): 7 to 12 s each on 4 vCPUs (Intel Xeon), summing to 84 s.", "Together these used 8.4 vCPU-minutes."]}}